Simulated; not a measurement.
{"formula": "RhNbO4", "space_group": "I4_1md", "property": "Raman spectrum", "method": {"name": "harmonic modes at Γ, from force constants, Born charges and Raman tensors by perturbation theory in r²SCAN, with Placzek's formula for a powder's areas at 532 nm and 300 K, off resonance", "program": "The DFT code, with our own scripts for the modes, their symmetries and their areas", "known_error": "In our tests on 40 insulators, half of 110 measured Raman lines were met within 1.4%, and nine in ten within 7%; the line of largest area was the one that is measured strongest in 8 of 10 crystals (whose spectra we took from memory), and no efficiency was set against a measured one."}, "notes": ["Strongest means of largest area. Widths aren't calculated, and a narrow line may stand taller.", "Only a few kinds of bond are examined in naming a mode's motion, so it may also stretch others.", "Polar modes are given at their transverse frequencies, with only the Raman area that is scattered within about 15 cm⁻¹ of those. Their longitudinal and oblique waves scatter at other frequencies, and are left out of the lines, the total and the shares.", "Stability away from Γ wasn't calculated.", "The remaining notes are on the crystal's structure and ground state.", "In our tests on compounds of Rh, Ir, Pd, Pt or Au with oxygen or a halogen, the gap in r²SCAN was typically 30 to 50% narrower than HSE06's, which may itself be too wide."], "caution": "Some of these results are doubtful; see the notes after them.", "structure": {"cell": {"a": 6.702, "c": 5.99}, "sites": [["Rh", "4a", 0, 0, 0], ["Nb", "4a", 0, 0, 0.4831], ["O", "8b", 0, 0.1955, 0.7423], ["O", "8b", 0, 0.2043, 0.2599]], "relaxed_in": "r²SCAN", "starting_structure": "a calculated one from the Materials Project"}, "values": {"lines_allowed_by_symmetry": 22, "strongest_line_cm-1": 802, "strongest_line_percent_of_area": 34, "strongest_line_efficiency_1e-9_per_cm_per_sr": 5100, "total_efficiency_1e-9_per_cm_per_sr": 15000, "lines": [{"frequency_cm-1": 116, "symmetry": "E", "area_percent_of_strongest": 52, "kinetic_energy_and_motion": "Nb 48%, Rh 34%, O 18%"}, {"frequency_cm-1": 123, "symmetry": "B2", "area_percent_of_strongest": 3, "kinetic_energy_and_motion": "O 100%"}, {"frequency_cm-1": 182, "symmetry": "B1", "area_percent_of_strongest": "<1", "kinetic_energy_and_motion": "Nb 64%, Rh 30%"}, {"frequency_cm-1": 185, "symmetry": "E", "area_percent_of_strongest": 23, "kinetic_energy_and_motion": "Nb 47%, O 38%"}, {"frequency_cm-1": 245, "symmetry": "B1", "area_percent_of_strongest": 2, "kinetic_energy_and_motion": "Rh 59%, Nb 30%"}, {"frequency_cm-1": 257, "symmetry": "E", "area_percent_of_strongest": 19, "kinetic_energy_and_motion": "O 60%, Rh 27%"}, {"frequency_cm-1": 268, "symmetry": "A1", "area_percent_of_strongest": 7, "kinetic_energy_and_motion": "Nb 55%, Rh 33%"}, {"frequency_cm-1": 291, "symmetry": "B2", "area_percent_of_strongest": "<1", "kinetic_energy_and_motion": "O 100%"}, {"frequency_cm-1": 307, "symmetry": "E", "area_percent_of_strongest": "<1", "kinetic_energy_and_motion": "Rh 49%, Nb 40%"}, {"frequency_cm-1": 355, "symmetry": "E", "area_percent_of_strongest": 3, "kinetic_energy_and_motion": "O 72%, Rh 20%"}, {"frequency_cm-1": 425, "symmetry": "A1", "area_percent_of_strongest": 21, "kinetic_energy_and_motion": "O 90%; stretches Nb–O"}, {"frequency_cm-1": 456, "symmetry": "E", "area_percent_of_strongest": 9, "kinetic_energy_and_motion": "O 92%; stretches Rh–O"}, {"frequency_cm-1": 476, "symmetry": "B1", "area_percent_of_strongest": 3, "kinetic_energy_and_motion": "O 92%; stretches Rh–O"}, {"frequency_cm-1": 488, "symmetry": "E", "area_percent_of_strongest": 6, "kinetic_energy_and_motion": "O 97%; stretches Nb–O"}, {"frequency_cm-1": 525, "symmetry": "A1", "area_percent_of_strongest": "<1", "kinetic_energy_and_motion": "O 78%, Rh 22%; stretches Rh–O"}, {"frequency_cm-1": 543, "symmetry": "E", "area_percent_of_strongest": 6, "kinetic_energy_and_motion": "O 96%; stretches Rh–O"}, {"frequency_cm-1": 568, "symmetry": "B1", "area_percent_of_strongest": 6, "kinetic_energy_and_motion": "O 98%; stretches Rh–O"}, {"frequency_cm-1": 610, "symmetry": "A1", "area_percent_of_strongest": 8, "kinetic_energy_and_motion": "O 100%; stretches Rh–O"}, {"frequency_cm-1": 691, "symmetry": "B1", "area_percent_of_strongest": 4, "kinetic_energy_and_motion": "O 94%; stretches Nb–O"}, {"frequency_cm-1": 709, "symmetry": "E", "area_percent_of_strongest": "<1", "kinetic_energy_and_motion": "O 91%; stretches Rh–O and Nb–O"}, {"frequency_cm-1": 802, "symmetry": "A1", "area_percent_of_strongest": 100, "kinetic_energy_and_motion": "O 96%; stretches Nb–O and Rh–O"}, {"frequency_cm-1": 812, "symmetry": "B1", "area_percent_of_strongest": 15, "kinetic_energy_and_motion": "O 98%; stretches Nb–O and Rh–O"}], "optical_modes_by_where_symmetry_allows_them": {"Raman": "6B1 + 2B2", "Raman and infrared": "5A1 + 9E", "neither Raman nor infrared": "2A2"}, "mean_electronic_permittivity": 8.63}, "ground_state": {"method": "r²SCAN", "program": "dft", "energy_above_hull_meV_per_atom": 12, "magnetic_order": "none"}, "notes_on_the_results": {"notes": ["In the vibration at 802 cm⁻¹, with the largest move of an atom taken as 0.1 Å, the first-order changes of length include 0.00 to +0.10 Å for Nb–O (1.91 to 2.04 Å long, and changing most at 1.91) and −0.09 to +0.02 Å for Rh–O (1.98 to 2.07 Å long, and changing most at 1.98).", "For the three strongest lines, the sites with at least 15% of the kinetic energy are: O2 (94%) in the A1 line at 802 cm⁻¹; Nb (48%) and Rh (34%) in the E line at 116 cm⁻¹; Nb (47%) and O1 (35%) in the E line at 185 cm⁻¹. An element's sites are numbered in the structure's order.", "With a least direct gap of only 1.24 eV in r²SCAN, the Raman strengths are rough, and in our test a gap of 1.2 eV gave ZnO the wrong strongest line. They grow fast as a gap narrows, so any error in the gap shows in them, and a laser of 2.33 eV that is near the real gap, or above it, gives other strengths, by resonance.", "The remaining notes are on the crystal's structure and ground state.", "The crystal lies 12 meV per atom above another structure of this formula, one from our own calculations in space group P-42_1m."]}, "run_times": {"this_property": ["r²SCAN DFPT Γ-point phonons, permittivity and Born charges with their ground state (12 atoms, 192 k-points, further k-points of its own for the field's response): 2.4 min on 4 vCPUs (Intel Xeon 6975P-C).", "r²SCAN DFPT Raman tensors and χ⁽²⁾ with their ground state (12 atoms, 4×4×4 k-mesh, 5×5×5 k-mesh for the density and further k-points of its own for the field's response): 88 s on 16 vCPUs (Intel Xeon).", "Together these used 33 vCPU-minutes."]}}